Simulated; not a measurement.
{"formula": "Sr3La3YTe8", "space_group": "R-3m", "property": "Bader charges", "method": {"name": "r²SCAN+rVV10, with Bader's analysis of the density", "program": "our DFT code", "known_error": "In our tests on over 100 crystals, our DFT code's and VASP's mean charges of an element differed by 0.01 e in the median, and by about 0.3 e at most, in perchlorates, where our DFT code's match a calculation with all the electrons."}, "notes": ["Sites are numbered by element in the order of the structure's list, and are given only where an element's atoms differ by 0.05 e or more.", "A Bader charge is not an oxidation state: in a salt it's usually smaller, and in an alloy it also counts how the atoms share the space.", "Our own script averages the atoms' charges, and gives any maximum of the density on a bond between two like atoms of a non-metal or metalloid to those atoms.", "Electrons between the atoms, as in an electride, count as an atom's unless the density has a maximum there.", "The values leave out spin–orbit coupling."], "structure": {"cell": {"a": 9.127, "c": 22.924}, "sites": [["Sr", "9d", 0.5, 0, 0.5], ["La", "9e", 0.5, 0, 0], ["Y", "3a", 0, 0, 0], ["Te", "6c", 0, 0, 0.2511], ["Te", "18h", 0.1622, 0.8378, 0.079]], "relaxed_in": "r²SCAN+rVV10", "starting_structure": "a calculated one from the Alexandria database"}, "values": {"mean_charges_e": {"Sr": 1.44, "La": 1.64, "Y": 1.84, "Te": -1.38}, "charges_of_unlike_sites_e": {"Te1": -1.45, "Te2": -1.36}, "mean_basin_volumes_Å3": {"Sr": 20.3, "La": 24.4, "Y": 17.1, "Te": 49.5}}, "ground_state": {"method": "r²SCAN+rVV10", "program": "our DFT code", "energy_above_hull_meV_per_atom": 35, "magnetic_order": "none"}, "notes_on_the_results": {"notes": ["The remaining notes are on the crystal's structure and ground state.", "The ground state's Fermi level lies about 0.7 eV above a gap of about 1.4 eV, with 2 electrons between them for every 15 atoms."]}, "run_times": {"this_property": ["Our DFT code, r²SCAN+rVV10 single point with Bader charges (15 atoms, 6×6×6 k-mesh): 31 s on 16 vCPUs (AMD EPYC)."]}}